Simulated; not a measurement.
{"formula": "Au7Zn3", "space_group": "C2/m", "property": "relaxed structure and formation energy", "method": {"name": "r²SCAN", "program": "dft", "known_error": "On alloys and other crystals with few anions or none in our tests, it missed measured formation enthalpies by 0.05 eV per atom and volumes by 1.5% on average. Its competing phases and elements may have used any of our builds. Put on one zero, their energies agreed within 0.13 meV per atom in nine of ten, but about one magnetic run in fifty ended in another state."}, "notes": ["A learned potential took the relaxation's first steps, and DFT finished it. No distortion of lower symmetry was looked for, except any that an order of spins or orbitals brings, so the crystal may be unstable against one.", "The values with spin–orbit coupling rest on a further run, with no atom moved. All the others leave it out.", "The hull is built from a list of measured and predicted phases of these elements, in the same method. Most of those were relaxed by a learned potential and then loosely by DFT, which in a few left the potential's cell as it was.", "In our tests the cohesive energies of 22 transition metals missed by 0.4 eV per atom on average, and a compound carries its elements' errors in proportion.", "The states at the Fermi level are averaged over about 0.1 eV.", "A label such as Au1 counts that element's sites, in the structure's order.", "The formation energy is relative to fcc Au and hcp Zn.", "Our list of phases has no other structure of this formula, so none was compared."], "structure": {"cell": {"a": 14.409, "b": 4.171, "c": 5.622, "beta": 102.7}, "sites": [["Au", "2a", 0, 0, 0], ["Au", "4i", 0.206, 0, 0.6299], ["Au", "4i", 0.3795, 0, 0.1378], ["Au", "4i", 0.4145, 0, 0.6563], ["Zn", "2c", 0, 0, 0.5], ["Zn", "4i", 0.1934, 0, 0.1393]], "relaxed_in": "r²SCAN", "before_relaxation": {"source": "a calculated one from the Alexandria database", "space_group": "C2/m", "cell": {"a": 14.712, "b": 4.208, "c": 5.657, "beta": 103.06}, "sites": [["Au", "2a", 0, 0, 0], ["Au", "4i", 0.2061, 0, 0.6282], ["Au", "4i", 0.3812, 0, 0.1438], ["Au", "4i", 0.4137, 0, 0.6611], ["Zn", "2c", 0, 0, 0.5], ["Zn", "4i", 0.194, 0, 0.1346]]}}, "values": {"formation_energy_eV_per_atom": -0.152, "energy_above_hull_meV_per_atom": 14, "cohesive_energy_eV_per_atom": 2.99, "band_gap_eV": 0.0, "states_at_fermi_level_per_eV_per_atom": 0.27, "unenhanced_sommerfeld_coefficient_mJ_per_K2_per_mol_of_atoms": 0.65, "density_g_per_cm3": 15.87, "volume_Å3_per_atom": 16.48, "magnetic_order": "none", "formation_energy_with_spin_orbit_eV_per_atom": -0.157, "band_gap_with_spin_orbit_eV": 0.0, "states_at_fermi_level_with_spin_orbit_per_eV_per_atom": 0.29, "dimensions_of_bonding": 3, "is_polar": false, "nearest_neighbours_Å": {"Au–Zn": 2.67}, "neighbours": {"Au1": "4 Zn (2 at 2.72 and 2 at 2.81 Å) and 8 Au at 2.92 Å [cuboctahedron]", "Au2": "5 Zn at 2.70 to 2.91 Å and 7 Au (2 at 2.88, 2 at 2.95 and 3 at 2.98 Å)", "Au3": "5 Zn (3 at 2.68 and 2 at 3.15 Å) and 7 Au at 2.85 to 2.94 Å", "Au4": "4 Zn (2 at 2.67 and 2 at 2.98 Å) and 8 Au at 2.85 to 2.98 Å", "Zn1": "12 Au at 2.67 to 3.15 Å [distorted cuboctahedron]", "Zn2": "10 Au at 2.68 to 2.98 Å"}, "shortest_distances_of_other_pairs_Å": {"Zn–Zn": 3.25}, "lowest_mixture_of_other_formulas": [{"formula": "Au3Zn", "space_group": "Cmce", "share_of_atoms": 0.6, "formation_energy_eV_per_atom": -0.149, "structure_is_from": "the Materials Project"}, {"formula": "Au5Zn3", "space_group": "Ibam", "share_of_atoms": 0.4, "formation_energy_eV_per_atom": -0.192, "structure_is_from": "the Materials Project"}], "energy_above_that_mixture_meV_per_atom": 14}, "notes_on_the_results": {"notes": ["The relaxed crystal is itself among the listed phases, one from Alexandria.", "No lower state came from starting with parallel spins."]}, "run_times": {"relaxation_and_ground_state": ["The learned potential PET-MAD, first guess at the structure, which DFT may not use (10 atoms): 10 s on 4 vCPUs (AMD EPYC).", "r²SCAN single point, 2 runs (10 atoms): 13 s (200 k-points, light settings) and 16 s (72 k-points, spin-polarised) on 4 vCPUs (AMD EPYC).", "r²SCAN single point, 3 runs (10 atoms): from 8 s (200 k-points, spin-polarised, light settings) to 13 s (576 k-points) on 16 vCPUs (AMD EPYC), summing to 31 s.", "r²SCAN relaxation (10 atoms, 240 k-points, 6 steps): 10 s on 16 vCPUs (AMD EPYC).", "r²SCAN single point with band energies (10 atoms, 280 k-points, bands at 404 k-points): 17 s on 16 vCPUs (AMD EPYC).", "r²SCAN single point with density of states (10 atoms, 135 k-points, 1,080-point k-mesh for the density of states): 11 s on 16 vCPUs (AMD EPYC).", "r²SCAN+SOC single point with density of states (10 atoms, 135 k-points, 1,080-point k-mesh for the density of states): 52 s on 16 vCPUs (AMD EPYC).", "Together these used 35 vCPU-minutes."]}}